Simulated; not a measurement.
{"formula": "CuSbS2", "space_group": "Pnma", "property": "relaxed structure and ground state", "method": {"name": "r²SCAN+D4", "program": "dft", "in_general": "The crystal is relaxed with density functional theory in a plane-wave PAW code, using r²SCAN+D4, with spin. That is r²SCAN, a meta-GGA functional, with the D4 correction for dispersion forces. DFT starts from a learned potential's guess (PET-MAD or PET-OMat) where that lies near the starting structure, and from the starting structure too where the guess goes far. A few collinear magnetic orders are tried wherever a moment survives, and the relaxation keeps the starting symmetry unless such an order lowers it. All this is at 0 K, for perfectly ordered crystals, without zero-point energy, spin–orbit coupling or a Hubbard U. D4 adds an attraction between pairs of atoms, whose strength goes by their elements, their numbers of neighbours and their estimated charges, and a term for triples. For many elements the pairs' strength can change abruptly with the number of neighbours, which put steps of up to 40 meV per atom in the energies of their measured crystals as we scaled the cells. Such steps turned up with Be, Na, Mg, K, Ca, Cr, Mn, Fe, Co, Ni, Rb, Sr, Tc, Ru, Pd, In, Sn, Cs, Ba, Eu, Re, Os, Tl and Pb, though seldom with some of them. Smaller ones, of up to about 7 meV per atom, also turned up with some of the other elements, most often Mo and W."}, "structure": {"cell": {"a": 6.047, "b": 3.773, "c": 14.423}, "sites": [["Cu", "4c", 0.246, 0.25, 0.1736], ["Sb", "4c", 0.273, 0.25, 0.9359], ["S", "4c", 0.1218, 0.25, 0.3223], ["S", "4c", 0.3779, 0.25, 0.5988]], "relaxed_in": "r²SCAN+D4", "starting_structure": "a measured one from the Crystallography Open Database", "before_relaxation": {"space_group": "Pnma", "cell": {"a": 6.016, "b": 3.797, "c": 14.499}, "sites": [["Cu", "4c", 0.2463, 0.25, 0.1721], ["Sb", "4c", 0.2755, 0.25, 0.9364], ["S", "4c", 0.131, 0.25, 0.3213], ["S", "4c", 0.376, 0.25, 0.596]]}}, "values": {"volume_Å3_per_atom": 20.56, "density_g_per_cm3": 5.04, "formation_energy_eV_per_atom": -0.325, "band_gap_eV": 1.01, "least_direct_gap_eV": 1.05, "magnetic_order": "none"}, "measured": ["Measured at an unlisted temperature: a = 6.016 Å, b = 3.797 Å and c = 14.499 Å (Razmara et al., Mineralogical Magazine, 1997; COD 9009503). The relaxed volume is 0.6% smaller. In the measured cell, the relaxed fractional coordinates put every atom within 0.06 Å of its measured place."], "notes_on_the_results": {"notes": ["Relaxed CuSbS₂: space group Pnma, 16 atoms in the primitive cell, 20.56 Å³ per atom, 5.04 g/cm³", "Neighbours: Cu has 4 S (2 at 2.27 and 2 at 2.30 Å) [CuS₄ tetrahedron]. Sb has 5 S (1 at 2.44, 2 at 2.58 and 2 at 3.15 Å) [SbS₃ trigonal pyramid; 1 more S at 3.69 Å]. S1 has 2 Cu at 2.27 Å (111° apart) and 2 Sb at 2.58 Å. S2 has 2 Cu at 2.30 Å and 3 Sb (1 at 2.44 and 2 at 3.15 Å). The shortest Cu–Sb distance is 3.43 Å, Cu–Cu 3.74 Å and Sb–Sb 3.77 Å.", "The strongest bonds, judged by their lengths, form layers, and the shortest contact between those is Sb–S at 3.15 Å. The longer bonds between the layers would make it count as three-dimensional if all were about 0.1 Å shorter, so calling it layered says little about how firmly the layers hold.", "Formation energy: −0.325 eV per atom, from fcc Cu (space group Fm-3m), rhombohedral Sb (space group R-3m) and orthorhombic S₈ (space group Fddd).", "Magnetism: no moments survive from a start with parallel spins.", "Band gap (r²SCAN+D4): 1.01 eV, indirect, from Γ to a point near k = (0.49, 0.47, 0.47). The least direct gap is 1.05 eV, at a point near k = (0.13, 0, 0). Here k is in the reciprocal axes of the conventional cell."]}, "run_times": {"this_calculation": ["r²SCAN+D4 single point (16 atoms, 24 k-points, spin-polarised): 66 s on 4 vCPUs (Intel Xeon).", "r²SCAN+D4 relaxation, 2 runs (16 atoms): 11 s (120 k-points, 2 steps) and 48 s (56 k-points, 14 steps) on 16 vCPUs (AMD EPYC).", "r²SCAN+D4 single point with band energies (16 atoms, 30 k-points, bands at 56 k-points): 8 s on 16 vCPUs (AMD EPYC).", "r²SCAN+D4 single point with band energies, 4 runs (16 atoms, 30 k-points): from 11 s (bands at 15 k-points) to 15 s (bands at 29 k-points) on 4 vCPUs (AMD EPYC), summing to 53 s.", "Together these used 26 vCPU-minutes."]}}